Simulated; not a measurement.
{"formula": "Sr2Ca2Bi2S", "space_group": "I4/mmm", "property": "refractive index and optical absorption", "method": {"name": "r²SCAN+rVV10 by independent particles, moved to HSE06's gap, without excitons, local fields, phonons or spin–orbit coupling", "program": "dft", "known_error": "In our tests on 54 crystals with direct gaps over 1.2 eV, it missed the refractive index measured below the gap by 3% on average, while Abbe numbers were about a quarter too high, and absorption near the edge was often only half the measured."}, "notes": ["The onsets share the error of HSE06's gap. In our tests on 56 compounds of Tl, Pb or Bi, HSE06 without spin–orbit coupling missed the measured gap by 0.5 eV on average, and was usually too wide.", "The remaining notes are on the crystal's structure and ground state.", "Without spin–orbit coupling, the gap in r²SCAN+rVV10 of a compound of Pb, Bi or Po can be far wider than the real one, as it is in PbTe and Bi₂Te₃.", "With spin–orbit coupling a gap in r²SCAN+rVV10 is usually too narrow, so it needn't be nearer the real one than the gap without."], "caution": "Some of these results are doubtful; see the notes after them.", "structure": {"cell": {"a": 5.201, "c": 17.346}, "sites": [["Sr", "4e", 0, 0, 0.1738], ["Ca", "4c", 0, 0.5, 0], ["Bi", "4e", 0, 0, 0.3684], ["S", "2a", 0, 0, 0]], "relaxed_in": "r²SCAN+rVV10", "starting_structure": "a calculated one from the Alexandria database"}, "values": {"refractive_index_at_long_wavelengths": 3.09, "electronic_permittivity": 9.56, "refractive_index_at_589_nm": 3.77, "refractive_index_at_589_nm_by_polarisation": {"across c": 3.76, "along c": 3.83}, "birefringence_at_long_wavelengths": 0.14, "birefringence_at_589_nm": 0.069, "abbe_number": null, "onset_of_direct_absorption_at_1_per_μm_eV": 1.37, "onset_above_band_gap_eV": 0.11, "onset_of_direct_absorption_at_10_per_μm_eV": 1.68, "direct_absorption_at_589_nm_per_μm": 21, "efficiency_of_an_ideal_solar_cell_0.5_μm_thick_by_direct_absorption_percent": 30.5}, "ground_state": {"method": "r²SCAN+rVV10", "program": "dft", "energy_above_hull_meV_per_atom": 0, "magnetic_order": "none"}, "notes_on_the_results": {"notes": ["The least direct gap is 1.25 eV, as in HSE06. That is also its band gap.", "The transition across r²SCAN+rVV10's least direct gap, at Γ, is allowed: its Kane energy 2|p|²/m is 2.99 eV, as a mean over polarisations (0.00 across c and 9.0 along c). Another strong transition lies only 0.14 eV higher, and isn't counted.", "The polarisations' onsets lie close together: their spread, from where one reaches 1 per μm to where all do, is 0.06 eV.", "Up to 8 eV, the mean ε₂, smoothed, has peaks of 13 at 2.7 eV, 11 at 3.8 eV and 10 at 4.4 eV.", "Light of 589 nm lies above the direct gap, so the index there is the real part of a complex one, which we haven't tested and which can change fast with the wavelength. The mean index rises by 0.1705 from 656 to 486 nm, for an Abbe number of 16.2, which doesn't count, since the crystal absorbs at or near those wavelengths.", "Sunlight (AM1.5G) offers 37.4 mA/cm² above the band gap of 1.25 eV, of which a film 500 nm thick on a mirror, with no reflection at its front, absorbs 34.7. With only the radiative loss of a perfect absorber with that gap, a film's efficiency would be 30.5%.", "Spin–orbit coupling, which is left out, narrows the least direct gap by 0.48 eV, and may move the onsets by as much. A solar cell's efficiency could be far from this one."]}, "run_times": {"this_property": ["HSE06 single point with band energies (7 atoms, 75 k-points, bands at 1 k-point): 25 s on 16 vCPUs (AMD EPYC).", "r²SCAN+rVV10 single point with independent-particle optics, 2 runs (7 atoms, 64 k-points): 21 s (1 k-point for the optics, 33 empty bands) and 66 s (61 empty bands) on 4 vCPUs (AMD EPYC).", "Together these used 12 vCPU-minutes."]}}